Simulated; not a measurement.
{"reaction": "GaMe2(SiMe3) → GaMe2 + SiMe3", "what": "Loss of SiMe3 from dimethyl(trimethylsilyl)gallium as a radical, in the gas", "ligands": {"Me": "methyl", "SiMe3": "trimethylsilyl"}, "about": "Each species is calculated as one uncharged molecule in vacuum, in its lowest form found, whatever its form in a real solid, liquid or vapour. Molecules are chosen to fill series, and some have never been made.", "series": ["Loss of SiMe3 from MMe2(SiMe3) as a radical, in the gas", "Loss of X from GaMe2X as a radical, in the gas", "Loss of SiMe3 from Ga(SiMe3)Z2 as a radical, in the gas"], "method": {"program": "The DFT code, in Gaussian basis sets, with all electrons and scalar relativity (X2C).", "structures": "Shapes, conformers and spins were searched with the learned potential OrbMol-v2. The lowest few of each spin were then relaxed in PBE0-D3(BJ), which also gave the harmonic vibrations. That used x2c-TZVPPall on C and H, and the energies' basis on other atoms.", "energies": "Single points on those structures, each with a search for lower electronic states, in x2c-TZVPPall (quadruple zeta from K on) with added diffuse functions, and with no counterpoise correction. Open shells are unrestricted, and so is a singlet where that lowers it. Each species has the spin that is lowest in ωB97M-V, which is the main method. ωB97M(2) is a double hybrid.", "CCSD(T)": "On restricted Hartree–Fock orbitals, in x2c-TZVPPall, plus MP2's change on going to x2c-QZVPPall with added diffuse functions. Hf to Hg instead have cc-pwCVTZ-PP and cc-pwCVQZ-PP, with core potentials. The valence is correlated, with any shells just under it, and the rest is frozen. It isn't extrapolated to a complete basis.", "thermal_terms": "An ideal gas at 1 bar, of rigid rotors with PBE0-D3(BJ)'s unscaled harmonic vibrations. The entropy of modes under about 100 cm⁻¹ is damped by Grimme's formula. Only one conformer counts, so entropies and free energies of floppy molecules are rough. All the methods share these terms, and the spin–orbit shift.", "charges_and_bond_orders": "Intrinsic charges and spin populations come from the DFT code's own form of intrinsic atomic orbitals, and bond orders are Wiberg–Mayer indices in similar orbitals.", "spin_orbit_coupling": "Only degenerate radicals' first-order lowering is counted, from their PBE0 orbitals, or for a free atom from the DFT code's built-in PBE atom."}, "check_against_measurements": "This reaction counts as unchecked, as the check had too few cases like it. On 36 measured main-group bond enthalpies (nearly all to H, halogens or alkyls, and none of them to Ga or In), ωB97M-V is off by a mean of 10 kJ/mol (3.1%), and passes the marks that were set beforehand.", "check_of_the_search": "Of 139 random reactions that were searched again, with 2.5 times the effort and other random starts, 0 of 263 species and 2 of 32 saddles came out over 4 kJ/mol lower. The largest fall in a barrier was 41 kJ/mol (13%). The reaction enthalpies moved by a mean of 0.1 kJ/mol (0.04%). That leaves out 1 whose repeat hadn't ended.", "products_less_reactants": {"enthalpy_at_298_K_kJ_per_mol": {"ωB97M-V": 287.1, "PBE0-D3(BJ)": 274.0, "r²SCAN-D4": 263.9, "ωB97M(2)": 288.0, "CCSD(T)": 289.7}, "agreement": "The 5 values agree on its sign. They span 26 kJ/mol, or 9% of ωB97M-V's.", "its_parts_kJ_per_mol": {"ωB97M-V electronic energy": 294.8, "spin–orbit shift": 0.0, "PBE0-D3(BJ) zero-point energy": -7.0, "heating to 298 K": -0.6}, "PBE0-D3(BJ)_entropy_at_298_K_J_per_mol_K": 156, "ωB97M-V_Gibbs_energy_at_1_bar_kJ_per_mol": {"298 K": 241, "500 K": 207, "700 K": 174}, "D3(BJ)_dispersion's_part_of_PBE0's_value_kJ_per_mol": 10.9}, "the_broken_bond_in_PBE0-D3(BJ)": {"ligand": "SiMe3", "distances_Å": {"Ga–Si": 2.415}, "bond_order": 0.9, "relaxed_force_constant_N_per_m": 130, "ligand's_intrinsic_charge_e": -0.02, "ligand's_Bader_charge_e": -0.06, "electronic_energy_to_part_the_unrelaxed_fragments_kJ_per_mol": 284, "their_relaxation_afterwards_kJ_per_mol": {"the rest": -1, "the ligand": -1}}, "ceilings_on_the_rate": {"method": "A rough ceiling, as no path was searched: the equilibrium constant, times the rate at which the two products would rejoin if every collision of hard spheres 5 Å across did so, and at most kT/h. A barrier to rejoining, a change of spin or the need to line up makes the real rate lower, perhaps by powers of ten. It's the forward rate alone, in the high-pressure limit, so a small molecule at a reactor's pressure can be far slower, and a surface far faster. The rates aren't checked against measurements, and an error of 10 kJ/mol changes one 8-fold at 300 °C. The methods share their entropies, whose error can be tenfold too, and isn't in the spread.", "200 °C": {"log10_of_the_rate_per_s": {"ωB97M-V": -13.6, "PBE0-D3(BJ)": -12.1, "r²SCAN-D4": -11.0, "ωB97M(2)": -13.7, "CCSD(T)": -13.9}, "spread_across_methods_in_powers_of_ten": 2.8, "in_ωB97M-V": {"set_by": "the products' parting", "ΔH_kJ_per_mol": 285, "log10_of_the_prefactor_of_exp(−ΔH/RT)_per_s": 17.9}}, "300 °C": {"log10_of_the_rate_per_s": {"ωB97M-V": -8.0, "PBE0-D3(BJ)": -6.8, "r²SCAN-D4": -5.9, "ωB97M(2)": -8.1, "CCSD(T)": -8.3}, "spread_across_methods_in_powers_of_ten": 2.3, "in_ωB97M-V": {"set_by": "the products' parting", "ΔH_kJ_per_mol": 284, "log10_of_the_prefactor_of_exp(−ΔH/RT)_per_s": 17.8}}, "400 °C": {"log10_of_the_rate_per_s": {"ωB97M-V": -4.1, "PBE0-D3(BJ)": -3.1, "r²SCAN-D4": -2.3, "ωB97M(2)": -4.2, "CCSD(T)": -4.3}, "spread_across_methods_in_powers_of_ten": 2.0, "in_ωB97M-V": {"set_by": "the products' parting", "ΔH_kJ_per_mol": 282, "log10_of_the_prefactor_of_exp(−ΔH/RT)_per_s": 17.7}}}, "species": [{"species": "GaMe2(SiMe3)", "name": "dimethyl(trimethylsilyl)gallium", "formula": "C5H15GaSi", "spin": "singlet", "starts_relaxed": {"by the learned potential": 24, "by DFT, until clearly higher": 1}, "in_PBE0-D3(BJ)": {"bonds_to_the_centre": [{"ligand": "Me", "count": 2, "distances_Å": {"Ga–C": 1.972}, "bond_order": 0.89, "relaxed_force_constant_N_per_m": 217, "ligand's_intrinsic_charge_e": -0.31}, {"ligand": "SiMe3", "count": 1, "distances_Å": {"Ga–Si": 2.415}, "bond_order": 0.9, "relaxed_force_constant_N_per_m": 130, "ligand's_intrinsic_charge_e": -0.02}], "angles_degrees": {"C–Ga–C": [115], "C–Ga–Si": [122, 123]}, "centre's_charge_e": {"intrinsic": 0.64, "Bader": 0.95}, "dipole_moment_D": 0.34, "highest_filled_level_eV": -6.39, "orbital_gap_eV": 5.22, "zero_point_energy_kJ_per_mol": 477.5, "entropy_at_298_K_J_per_mol_K": 504, "strongest_harmonic_infrared_bands_[cm⁻¹,km/mol]": [[779, 108], [853, 94], [867, 124], [3036, 61], [3115, 59]], "atoms_Å": "Ga 0.000 0.000 0.000; C -0.312 0.995 1.674; H -1.324 0.796 2.038; H 0.396 0.749 2.465; H -0.252 2.071 1.482; C -1.279 0.389 -1.450; H -1.245 1.455 -1.693; H -2.299 0.174 -1.118; H -1.085 -0.177 -2.362; C 3.221 -1.215 0.911; Si 1.789 -1.604 -0.249; C 1.139 -3.324 0.172; C 2.434 -1.635 -2.019; H 3.661 -0.240 0.690; H 2.892 -1.202 1.952; H 4.009 -1.967 0.816; H 0.319 -3.616 -0.488; H 1.936 -4.066 0.063; H 0.776 -3.375 1.201; H 3.216 -2.391 -2.131; H 1.635 -1.872 -2.725; H 2.858 -0.671 -2.307"}}, {"species": "GaMe2", "name": "dimethylgallium", "formula": "C2H6Ga", "spin": "doublet", "⟨S²⟩_in_ωB97M-V": 0.752, "starts_relaxed": {"by the learned potential": 16, "by DFT, until clearly higher": 1}, "in_PBE0-D3(BJ)": {"bonds_to_the_centre": [{"ligand": "Me", "count": 2, "distances_Å": {"Ga–C": 1.987}, "bond_order": 0.91, "relaxed_force_constant_N_per_m": 194, "ligand's_intrinsic_charge_e": -0.29}], "angles_degrees": {"C–Ga–C": [119]}, "centre's_charge_e": {"intrinsic": 0.59, "Bader": 0.81}, "centre's_intrinsic_spin_population": 0.76, "dipole_moment_D": 0.6, "highest_filled_level_eV": -4.92, "orbital_gap_eV": 3.0, "zero_point_energy_kJ_per_mol": 183.1, "entropy_at_298_K_J_per_mol_K": 323, "strongest_harmonic_infrared_bands_[cm⁻¹,km/mol]": [[501, 15], [542, 47], [774, 46], [3034, 21], [3117, 23]], "atoms_Å": "Ga 0.000 0.000 0.000; C -1.288 1.513 0.033; H -2.284 1.221 0.361; H -0.901 2.288 0.702; H -1.352 1.936 -0.973; C 1.880 0.365 -0.533; H 2.501 -0.528 -0.547; H 2.306 1.087 0.170; H 1.880 0.819 -1.527"}}, {"species": "SiMe3", "name": "trimethylsilyl radical", "formula": "C3H9Si", "smiles": "C[Si](C)C", "spin": "doublet", "⟨S²⟩_in_ωB97M-V": 0.751}], "run_times": ["search over shapes, conformers and spins, with the learned potential OrbMol-v2, 3 runs (9 to 22 atoms): 19 to 89 s each on 4 vCPUs (AMD EPYC).", "PBE0-D3(BJ) relaxations and vibrations, in the DFT code (22 atoms): 169 s on 8 vCPUs (AMD EPYC).", "single points in four functionals, with PBE0's charges and bond orders, in the DFT code (22 atoms): 164 s on 8 vCPUs (AMD EPYC).", "PBE0-D3(BJ) relaxations and vibrations, in the DFT code, 2 runs (9 to 13 atoms): 36 to 87 s each on 4 vCPUs (AMD EPYC).", "single points in four functionals, with PBE0's charges and bond orders, in the DFT code, 2 runs (9 to 13 atoms): 38 to 61 s each on 4 vCPUs (AMD EPYC).", "CCSD(T) in a triple-zeta basis, and MP2 in a quadruple-zeta one, in the DFT code (22 atoms): 345 s on 32 vCPUs (AMD EPYC).", "CCSD(T) in a triple-zeta basis, and MP2 in a quadruple-zeta one, in the DFT code (9 atoms): 42 s on 8 vCPUs (AMD EPYC).", "CCSD(T) in a triple-zeta basis, and MP2 in a quadruple-zeta one, in the DFT code (13 atoms): 49 s on 16 vCPUs (AMD EPYC).", "PBE0-D3(BJ) single points of the two unrelaxed fragments, in the DFT code (9 atoms): 8 s on 4 vCPUs (AMD EPYC)."]}